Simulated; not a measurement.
{"formula": "SiSb", "space_group": "C2/m", "property": "refractive index and optical absorption", "method": {"name": "r²SCAN+rVV10 by independent particles, moved to HSE06's gap, without excitons, local fields, phonons or spin–orbit coupling", "program": "dft", "known_error": "In our tests on 54 crystals with direct gaps over 1.2 eV, it missed the refractive index measured below the gap by 3% on average, while Abbe numbers were about a quarter too high, and absorption near the edge was often only half the measured."}, "notes": ["Local fields would lower the index and the absorption most for light polarised perpendicular to its layers. In our tests on four layered semiconductors, that index less the one within the layers was 0.2 to 0.6 too high, so a large birefringence may be half the real one, and a small one many times too small or of the wrong sign. If p, d or f levels of Sb form a band edge, spin–orbit coupling mixes them, which can brighten a weak or forbidden transition, though not one that parity forbids, and can shrink the spread between polarisations.", "Coordinates of k are in the reciprocal axes of the conventional cell.", "The remaining notes are on the crystal's structure and ground state.", "Without spin–orbit coupling, a narrow gap in r²SCAN+rVV10 of a compound of Sb, Te, Hg or Tl can be too wide as well as too narrow."], "caution": "Some of these results are doubtful; see the notes after them.", "structure": {"cell": {"a": 16.973, "b": 4.007, "c": 10.246, "beta": 105.28}, "sites": [["Si", "4i", 0.0622, 0, 0.0832], ["Si", "4i", 0.2675, 0, 0.7067], ["Si", "4i", 0.3685, 0, 0.5909], ["Sb", "4i", 0.0334, 0, 0.3224], ["Sb", "4i", 0.3335, 0, 0.3285], ["Sb", "4i", 0.3489, 0, 0.9593]], "relaxed_in": "r²SCAN+rVV10", "starting_structure": "a guess, made by putting other elements into a known structure and scaling its cell"}, "values": {"refractive_index_at_long_wavelengths": 3.58, "electronic_permittivity": 12.8, "refractive_index_at_589_nm": 4.34, "refractive_index_at_589_nm_by_polarisation": {"at 12° from a": 4.21, "at 27° from c": 4.32, "along b": 4.52}, "birefringence_at_long_wavelengths": 0.124, "birefringence_at_589_nm": 0.308, "abbe_number": null, "onset_of_direct_absorption_at_1_per_μm_eV": 1.4, "onset_above_band_gap_eV": 0.46, "onset_of_direct_absorption_at_10_per_μm_eV": 2.05, "direct_absorption_at_589_nm_per_μm": 11, "efficiency_of_an_ideal_solar_cell_0.5_μm_thick_by_direct_absorption_percent": 20.1}, "ground_state": {"method": "r²SCAN+rVV10", "program": "dft", "energy_above_hull_meV_per_atom": 105, "magnetic_order": "none"}, "notes_on_the_results": {"notes": ["Every transition is moved up by 0.26 eV, which makes the least direct gap 1.21 eV, as in HSE06. The band gap in HSE06 is 0.95 eV, and without phonons nothing is absorbed between the two.", "The transition across r²SCAN+rVV10's least direct gap, at the zone-boundary point k = (1, 0, −0.5), is weak: its Kane energy 2|p|²/m is 0.10 eV, as a mean over polarisations. That is summed over the 2 transitions within about 0.03 eV of the lowest. The first transition at that point whose mean Kane energy is 1 eV or more lies 0.36 eV higher.", "Some polarisation reaches 1 per μm at 1.25 eV, and at 1.61 eV all of them do, a spread of 0.37 eV. The first polarisation lies at 40° from c and the last at 46° from c, 7° apart. In between, the strongest absorption falls back to 1.3 per μm, at 1.32 eV.", "Up to 8 eV, the mean ε₂, smoothed, has a peak of 27 at 3.9 eV.", "Light of 589 nm lies above the direct gap, so the index there is the real part of a complex one, which we haven't tested and which can change fast with the wavelength. The mean index rises by 0.3207 from 656 to 486 nm, for an Abbe number of 10.4, which doesn't count, since the crystal absorbs at or near those wavelengths.", "Sunlight (AM1.5G) offers 51.2 mA/cm² above the band gap of 0.95 eV, of which a film 500 nm thick on a mirror, with no reflection at its front, absorbs 33.8 by direct transitions. With only the radiative loss of a perfect absorber with that gap, a film's efficiency would be 20.1%.", "The onsets share the error of HSE06's gap. In our tests on 27 semiconductors to which it gave under 1 eV, HSE06 missed the measured gap by 0.2 eV on average."]}, "run_times": {"this_property": ["HSE06 single point with band energies (12 atoms, 60 k-points, bands at 9 k-points): 51 s on 16 vCPUs (AMD EPYC).", "r²SCAN+rVV10 single point with independent-particle optics, 2 runs (12 atoms, 120 k-points): 17 s (1 k-point for the optics, 19 empty bands) and 3.3 min (60 empty bands) on 16 vCPUs (AMD EPYC).", "Together these used 70 vCPU-minutes."]}}